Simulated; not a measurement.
{"film": "amorphous InGaZnO₄", "guest": "Li", "charge": "+1", "method": "Plane-wave PAW DFT in our DFT code, at Γ, in fixed periodic cells with one added atom of the guest. Many starts were proposed by a learned potential, and r²SCAN found every structure here, with a cutoff of 330 eV, coarse grids and a held total spin. Energies are single points at those structures, with a free spin and the program's search for lower electronic states, in r²SCAN, r²SCAN+rVV10 and PBEsol at 570 eV, and in HSE06 and DD-PBE0 at 510 eV. (The cutoffs are smooth, and the program's warnings quote their upper ends, 10% higher.) Another method may prefer another site, spin or path than r²SCAN's. DD-PBE0 is PBE0 with 1/ε∞ of exact exchange, here 0.25. A full shell with a wide gap was tested for a magnetic state only in r²SCAN. There is no spin–orbit coupling, and no thermal or zero-point term. A cell's highest filled and lowest empty Kohn–Sham levels are given where they lie at the guest, shifted for its images, which can put them outside the gap.", "cells": "The film is modelled by 6 periodic cells, with no surface, which were chosen from 8 for a low energy and a wide gap. First the learned potential PET-MAD-S 1.6 quenched them from the melt at a median rate of about 60 K/ps, with springs to keep hot anions from pairing. r²SCAN, in an earlier build of our DFT code, then aged each by keeping whichever of over 100 local disturbances lowered it, and r²SCAN+rVV10 relaxed it to zero stress. This record uses 3 of them.", "check_against_measurements": "This film and charge haven't been checked. In the method's main check, which it missed, singly charged ions' barriers in SiO₂ and As₂Se₃ were about a quarter too low. Six looser comparisons were from 56% too low to 31% too high, and four disputed or doubtful measurements were missed by factors of 2 to 9.", "known_errors": "Cells' barriers scatter by a median 21% of their mean. A missed chain leaves a barrier too high, and a missed site too low. Searched twice as hard from another seed, 11 barriers under 2.8 eV moved by a mean of 7% (37% at worst). Higher ones are usually too high: 11 moved by a mean of 12% (39% at worst), mostly downwards. The RPA, at r²SCAN's structures, differed from 113 full shells' barriers by a mean of 4%, and VASP's r²SCAN from 14 barriers by 1%. In cells four times as large, 9 barriers at charge +1 moved by a mean of 1.4%, and 3 other saddles weren't found again. Real films have rarer and deeper traps, and other defects, than a few small cells do.", "film_alone": {"atoms_in_a_cell": {"Ga": 15, "In": 15, "O": 60, "Zn": 15}, "density_g_per_cm3": 6.12, "r²SCAN_permittivity_at_Γ_as_a_median_of_three_cells": {"static": 12.6, "optical": 3.97}, "gap_at_Γ_eV": {"r²SCAN": 1.51, "r²SCAN+rVV10": 1.47, "PBEsol": 0.96, "HSE06": 2.66, "DD-PBE0": 3.38}}, "definitions": "A cell's barrier is the highest top on the lowest chain of hops found that takes the guest from its lowest site to a site at least 10 Å away, and counts from the lowest site. The search, in r²SCAN, pulled the guest from the low sites in many directions, ran elastic bands between some of them, converged the saddles that mattered, and relaxed to both sides of each. The other methods were run only at the first site and r²SCAN's one or two highest tops, so they can miss their own highest. It's that atom's own barrier, with no field and no other defect. The charge is the whole cell's, and the barrier has no correction for its images. The film's strain energy is that of its atoms as they stand, with the guest taken away, over the untouched film. Its lasting change compares the last site with the first, each emptied and relaxed. Two of the film's atoms count as bonded up to 0.33 Å over their covalent radii's sum, unless both are Si, Ge, B or P and they share two or more N, O or C neighbours. A bond is listed as broken or made only if their distance also changes by over 0.5 Å, and a metal's contacts with metals, Si or Ge aren't listed.", "this_charge's_mean_energy_over_the_stablest_at_mid-gap_eV": {"r²SCAN": 0.0, "HSE06": 0.0}, "mean_barrier_eV": {"r²SCAN": 1.53, "r²SCAN+rVV10": 1.53, "PBEsol": 1.45, "HSE06": 1.57, "DD-PBE0": 1.58}, "methods_spread_percent_of_r²SCAN's": 8, "methods_agree_on_the_cells'_order": true, "rates": {"about": "log₁₀ of the rate a second of such a move, from each method's mean barrier, with an assumed prefactor of 10¹³ a second, no field, and the film and the charge unchanged. An error of 0.2 eV is 1.5 powers of ten at 400 °C.", "100 °C": {"r²SCAN": -7.7, "r²SCAN+rVV10": -7.7, "PBEsol": -6.6, "HSE06": -8.2, "DD-PBE0": -8.3, "r²SCAN's_slowest_and_fastest_cells": [-10.4, -4.6]}, "400 °C": {"r²SCAN": 1.5, "r²SCAN+rVV10": 1.5, "PBEsol": 2.1, "HSE06": 1.2, "DD-PBE0": 1.2, "r²SCAN's_slowest_and_fastest_cells": [0.0, 3.2]}}, "by_cell": {"cell 1": {"search": "173 pulls and 11 bands met 51 sites and 9 converged saddles, in 3,852 force calls, of which the last 3,531 gained little or nothing.", "barrier_eV": {"r²SCAN": 1.55, "r²SCAN+rVV10": 1.55, "PBEsol": 1.46, "HSE06": 1.57, "DD-PBE0": 1.57, "RPA on r²SCAN's orbitals, at Γ only, with a screening cutoff of 400 eV": 1.58}, "r²SCAN": {"lowest_site": {"film's_bonds_changed": "none", "neighbours_Å": "O 1.90, O 1.93, O 1.96, O 2.11", "guest's_Bader_charge_e": 0.89, "cell's_moment_μB": 0, "film's_strain_energy_eV": 0.74, "atoms_within_3.6_Å_of_the_guest_xyz": "O 0.71 0.47 1.69; O -1.43 1.28 0.23; O 0.78 -0.04 -1.80; O 0.83 -1.94 -0.08; Ga -0.69 -1.10 -2.23; Zn 1.42 -1.31 1.72; Ga -1.00 1.17 2.13; O -2.18 -1.16 -1.04; In 2.50 -1.39 -1.34; In 1.01 1.96 -2.34; O 2.01 2.53 -0.43; O -1.77 -1.96 1.98; In 1.60 2.49 1.71; In -3.33 0.71 -0.47; Zn -1.41 3.16 -0.53; Ga -2.72 -2.24 0.43; Ga -0.05 -3.49 -0.68"}, "highest_top": {"distance_from_the_lowest_site_Å": 2.5, "film's_bonds_changed_since_then": "none", "neighbours_Å": "O 1.84, O 2.01, O 2.04, O 2.06, Zn 2.31, In 2.53", "guest's_Bader_charge_e": 0.89, "cell's_moment_μB": 0, "film's_strain_energy_eV": 1.38, "atoms_within_3.6_Å_of_the_guest_xyz": "O -1.54 -0.99 0.17; O -0.02 1.11 -1.68; O 2.00 0.02 -0.41; O -0.25 0.46 1.99; Zn -1.78 1.02 -1.04; In 1.76 -0.06 1.81; Ga -0.94 -1.40 1.99; O 0.78 -1.98 1.64; In 1.12 -0.61 -2.46; O -2.18 1.84 0.59; In 1.98 2.12 -1.04; O 0.97 -2.60 -1.99"}, "hops": [{"top_eV": 1.55, "neighbours_at_the_top_Å": "O 1.84, O 2.01, O 2.04, O 2.06, Zn 2.31, In 2.53", "next_site_eV": 0.15, "neighbours_there_Å": "O 1.82, O 1.93, O 1.94, O 2.08", "guest_moves_Å": 5.5, "film's_largest_move_Å": 0.2, "lesser_sites_passed": 1}, {"top_eV": 1.5, "neighbours_at_the_top_Å": "O 1.84, O 1.88, O 1.89, Ga 2.31, Ga 2.36, O 2.43, Zn 2.47, O 2.54", "next_site_eV": 0.0, "neighbours_there_Å": "O 1.90, O 1.93, O 1.96, O 2.11", "guest_moves_Å": 5.6, "film's_largest_move_Å": 0.2}], "film's_bonds_changed_at_the_end": "none", "lasting_change_in_the_film_eV": 0.0}}, "cell 2": {"search": "256 pulls and 15 bands met 58 sites and 25 converged saddles, in 6,448 force calls, of which the last 3,886 gained little or nothing.", "barrier_eV": {"r²SCAN": 1.73, "r²SCAN+rVV10": 1.75, "PBEsol": 1.64, "HSE06": 1.71, "DD-PBE0": 1.72}, "r²SCAN": {"lowest_site": {"film's_bonds_changed": "none", "neighbours_Å": "O 1.85, O 1.86, O 1.91", "guest's_Bader_charge_e": 0.89, "cell's_moment_μB": 0, "film's_strain_energy_eV": 0.58, "atoms_within_3.6_Å_of_the_guest_xyz": "O -1.75 -0.40 -0.46; O 1.06 0.70 -1.37; O 1.19 0.52 1.40; O -0.66 -2.01 1.65; Zn 1.22 -1.35 2.24; In 2.76 0.95 0.09; Zn 0.24 2.48 -1.52; O -1.29 2.63 -0.28; In -2.66 1.08 0.75; Ga 0.92 -0.22 -2.92; Ga -2.29 -1.95 0.66; Ga 0.31 1.54 2.67; O -1.50 1.20 2.47; O 2.03 -2.46 0.72; Ga -2.28 -1.08 -2.17; In 0.17 -3.44 0.37; O -0.65 -1.16 -3.23; O -1.89 -2.86 -0.95"}, "highest_top": {"distance_from_the_lowest_site_Å": 8.7, "film's_bonds_changed_since_then": {"broken": {"In–O": 2, "Zn–O": 2}, "made": {"Ga–O": 1, "In–O": 2, "Zn–O": 1}}, "neighbours_Å": "O 1.75, O 1.82, O 1.88, Zn 2.35", "guest's_Bader_charge_e": 0.89, "cell's_moment_μB": 0, "film's_strain_energy_eV": 2.12, "atoms_within_3.6_Å_of_the_guest_xyz": "O -0.27 1.40 1.01; O 0.77 -1.65 0.12; O -0.23 0.44 -1.82; Zn -0.94 -1.39 -1.65; O -2.32 -1.27 -0.41; Ga 0.30 0.80 2.65; O 2.20 1.22 1.65; Ga -1.76 1.41 -2.06; Zn 3.10 -0.15 0.30; Zn 1.34 1.52 -2.44; In 1.21 2.88 0.57; Zn -1.86 2.42 1.09; Ga 0.28 -3.01 1.24; O 0.94 -0.92 3.02; Ga 1.63 -2.60 -1.23; O 3.03 1.19 -1.35; O -2.39 2.51 -0.77"}, "hops": [{"top_eV": 1.6, "neighbours_at_the_top_Å": "O 1.73, O 1.79, O 1.85, In 2.41", "next_site_eV": 1.23, "neighbours_there_Å": "O 1.83, O 1.84, O 1.85, O 1.93, Zn 2.27, In 2.48", "guest_moves_Å": 3.2, "film's_largest_move_Å": 0.5}, {"top_eV": 1.59, "neighbours_at_the_top_Å": "O 1.83, O 1.85, O 1.92, Zn 2.41", "next_site_eV": 1.16, "neighbours_there_Å": "O 1.84, O 1.92, O 1.93, O 1.94, Zn 2.29, O 2.41", "guest_moves_Å": 2.9, "film's_largest_move_Å": 0.9, "lesser_sites_passed": 1}, {"top_eV": 1.43, "neighbours_at_the_top_Å": "O 1.76, O 1.79, O 1.83, In 2.43", "next_site_eV": 0.94, "neighbours_there_Å": "O 1.88, O 1.95, O 1.96, O 2.04", "guest_moves_Å": 2.3, "film's_largest_move_Å": 0.9}, {"top_eV": 1.1, "neighbours_at_the_top_Å": "O 1.87, O 1.90", "next_site_eV": 0.85, "neighbours_there_Å": "O 2.01, O 2.01, O 2.01, O 2.24, Ga 2.47, Zn 2.56", "guest_moves_Å": 3.0, "film's_largest_move_Å": 0.5, "lesser_sites_passed": 1}, {"top_eV": 1.01, "neighbours_at_the_top_Å": "O 1.99, O 1.99, O 2.03, O 2.26, Ga 2.48, Zn 2.57", "next_site_eV": 0.65, "neighbours_there_Å": "O 2.00, O 2.02, O 2.11, O 2.13, Zn 2.71", "guest_moves_Å": 0.3, "film's_largest_move_Å": 0.9}, {"top_eV": 1.73, "neighbours_at_the_top_Å": "O 1.75, O 1.82, O 1.88, Zn 2.35", "next_site_eV": 1.37, "neighbours_there_Å": "O 1.82, O 1.93, O 1.96, O 1.98, Ga 2.38, Zn 2.51", "guest_moves_Å": 4.0, "film's_largest_move_Å": 1.0, "lesser_sites_passed": 3}], "film's_bonds_changed_at_the_end": {"broken": {"Ga–O": 1, "In–O": 1, "Zn–O": 4}, "made": {"Ga–O": 1, "In–O": 1, "Zn–O": 3}}, "lasting_change_in_the_film_eV": 0.19}}, "cell 3": {"search": "276 pulls and 13 bands met 80 sites and 28 converged saddles, in 7,905 force calls, of which the last 3,799 gained little or nothing.", "barrier_eV": {"r²SCAN": 1.3, "r²SCAN+rVV10": 1.28, "PBEsol": 1.24, "HSE06": 1.44, "DD-PBE0": 1.44}, "r²SCAN": {"lowest_site": {"film's_bonds_changed": {"broken": {"Ga–O": 1}}, "neighbours_Å": "O 1.93, O 2.03, O 2.08, O 2.47", "guest's_Bader_charge_e": 0.91, "cell's_moment_μB": 0, "film's_strain_energy_eV": 1.03, "atoms_within_3.6_Å_of_the_guest_xyz": "O 0.34 1.79 -0.63; O 1.64 -0.68 -0.99; O -1.46 -1.41 0.45; O 1.45 -0.74 1.86; O -0.53 1.14 2.39; Ga 2.05 -1.75 0.42; Zn 2.21 1.82 -0.14; In -0.30 2.84 1.11; In -1.76 -0.56 2.50; Zn 0.30 1.79 -2.57; Ga -0.80 -3.07 0.08; O -2.99 0.35 1.03; O 0.07 -0.08 -3.23; O 1.83 2.09 1.78; Zn -1.43 -1.24 -2.72; Ga 1.64 -1.00 -2.78; O 1.01 -3.28 0.45; Ga 1.32 0.94 3.13; Ga -3.40 -1.09 -0.12"}, "highest_top": {"distance_from_the_lowest_site_Å": 10.0, "film's_bonds_changed_since_then": {"broken": {"Ga–O": 1, "In–O": 1, "Zn–O": 4}, "made": {"Ga–O": 2, "Zn–O": 1}}, "neighbours_Å": "O 1.86, O 1.89, O 1.95, Zn 2.38", "guest's_Bader_charge_e": 0.89, "cell's_moment_μB": 0, "film's_strain_energy_eV": 2.02, "atoms_within_3.6_Å_of_the_guest_xyz": "O -1.58 0.05 -0.99; O 1.25 -0.51 -1.31; O -0.54 -0.21 1.86; Zn -2.23 -0.09 0.81; Zn 2.48 0.63 -0.18; O 2.39 -0.47 1.55; O 1.72 2.24 0.83; In 0.32 0.55 -2.92; Ga 1.07 0.10 2.79; In 0.57 -2.57 -1.60; O 0.05 2.51 -1.95; O -1.40 -2.94 -0.71; O -1.55 2.73 1.13; In -2.37 -1.47 -2.11; O -0.44 -1.46 -3.20"}, "hops": [{"top_eV": 1.16, "neighbours_at_the_top_Å": "O 1.82, O 1.89, O 2.02, Zn 2.26, O 2.31", "next_site_eV": 0.38, "neighbours_there_Å": "O 1.90, O 1.92, O 1.93, O 2.26", "guest_moves_Å": 4.3, "film's_largest_move_Å": 0.9, "lesser_sites_passed": 1}, {"top_eV": 1.07, "neighbours_at_the_top_Å": "O 1.81, O 1.88, O 2.01, Ga 2.33, O 2.47, In 2.62", "next_site_eV": 0.7, "neighbours_there_Å": "O 1.95, O 2.08, O 2.10, O 2.31, O 2.38, In 2.60", "guest_moves_Å": 3.3, "film's_largest_move_Å": 1.1, "lesser_sites_passed": 1}, {"top_eV": 0.91, "neighbours_at_the_top_Å": "O 1.80, O 1.86, O 1.93, Zn 2.33, O 2.34", "next_site_eV": 0.54, "neighbours_there_Å": "O 1.83, O 1.86, O 1.94, O 1.95", "guest_moves_Å": 2.3, "film's_largest_move_Å": 1.5, "lesser_sites_passed": 1}, {"top_eV": 1.3, "neighbours_at_the_top_Å": "O 1.86, O 1.89, O 1.95, Zn 2.38", "next_site_eV": 0.41, "neighbours_there_Å": "O 1.91, O 1.93, O 1.99", "guest_moves_Å": 2.9, "film's_largest_move_Å": 2.2, "lesser_sites_passed": 3}], "film's_bonds_changed_at_the_end": {"broken": {"Ga–O": 1, "Zn–O": 1}, "made": {"Ga–O": 1}}, "lasting_change_in_the_film_eV": 0.0}}}, "run_times": ["further relaxations at one charge, in r²SCAN at the searches' cutoff, in our DFT code, 3 runs (106 atoms): 653 to 998 s each on 8 vCPUs (AMD EPYC, Intel Xeon).", "a stretch of the search for hops, in r²SCAN at the searches' cutoff, in our DFT code, 8 runs (106 atoms): 1,814 to 7,409 s each on 8 vCPUs (AMD EPYC).", "single points in r²SCAN, with the search for lower states, in our DFT code, 10 runs (105 to 106 atoms): 72 to 374 s each on 8 vCPUs (AMD EPYC, Intel Xeon).", "single points in r²SCAN, then r²SCAN+rVV10, then PBEsol, with the search for lower states, in our DFT code, 9 runs (106 atoms): 84 to 185 s each on 8 vCPUs (AMD EPYC, Intel Xeon).", "single points in HSE06, then DD-PBE0, with the search for lower states, in our DFT code, 9 runs (106 atoms): 15 to 43 s each on one H200.", "relaxations of the film with the guest taken out, in r²SCAN at the searches' cutoff, in our DFT code, 3 runs (105 atoms): 178 to 355 s each on 4 vCPUs (AMD EPYC, Intel Xeon).", "single point with r²SCAN, then the RPA, in our DFT code, 3 runs (106 atoms): 34 to 42 s each on one H200.", "bands that could complete a lower chain, in r²SCAN at the searches' cutoff, in our DFT code, 2 runs (106 atoms): 41 to 53 s each on one H100."]}